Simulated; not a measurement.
{"formula": "Li3AlN2", "space_group": "Ia-3", "property": "refractive index and optical absorption", "method": {"name": "r²SCAN by independent particles, moved to HSE06's gap, without excitons, local fields, phonons or spin–orbit coupling", "program": "dft", "known_error": "In our tests on 54 crystals with direct gaps over 1.2 eV, it missed the refractive index measured below the gap by 3% on average, while Abbe numbers were about a quarter too high, and absorption near the edge was often only half the measured."}, "notes": ["The remaining notes are on the crystal's structure and ground state.", "The gap in r²SCAN is typically 20 to 30% too narrow, by our tests."], "structure": {"cell": {"a": 9.425}, "sites": [["Li", "48e", 0.1112, 0.1515, 0.3757], ["Al", "16c", 0.1154, 0.1154, 0.1154], ["N", "8a", 0, 0, 0], ["N", "24d", 0.217, 0, 0.25]], "relaxed_in": "r²SCAN", "starting_structure": "a measured one from the Crystallography Open Database"}, "values": {"refractive_index_at_long_wavelengths": 2.0, "electronic_permittivity": 4.02, "refractive_index_at_589_nm": 2.05, "abbe_number": 29, "onset_of_direct_absorption_at_1_per_μm_eV": 4.51, "onset_above_band_gap_eV": 0.36, "onset_of_direct_absorption_at_10_per_μm_eV": 5.14, "direct_absorption_at_589_nm_per_μm": 0, "efficiency_of_an_ideal_solar_cell_0.5_μm_thick_by_direct_absorption_percent": 0.0}, "ground_state": {"method": "r²SCAN", "program": "dft", "energy_above_hull_meV_per_atom": 0, "magnetic_order": "none"}, "notes_on_the_results": {"notes": ["Every transition is moved up by 0.58 eV, which makes the least direct gap 4.15 eV, as in HSE06. That is also its band gap.", "The transition across r²SCAN's least direct gap, at Γ, is forbidden or nearly so: its Kane energy 2|p|²/m is under 0.01 eV. The first transition at that point whose mean Kane energy is 1 eV or more lies 0.34 eV higher.", "Direct absorption that is under 1 per μm, but can still matter in a thick piece, begins at the least direct gap of 4.15 eV.", "Up to 11 eV, the mean ε₂, smoothed, has a peak of 6.7 at 7.1 eV.", "The onsets share the error of HSE06's gap. In our tests on crystals other than halides to which it gave 4 to 6 eV, HSE06 missed 14 measured band gaps by 0.4 eV on average, nearly always too narrow, and 28 edges of absorption by as much, either way."]}, "run_times": {"this_property": ["HSE06 single point with band energies (48 atoms, 3×3×3 k-mesh, bands at 4 k-points): 30 s on 16 vCPUs (AMD EPYC).", "r²SCAN single point with independent-particle optics, 2 runs (48 atoms, 4×4×4 k-mesh): 23 s (1 k-point for the optics, 70 empty bands) and 6.1 min (108 empty bands) on 4 vCPUs (AMD EPYC).", "Together these used 34 vCPU-minutes."]}}